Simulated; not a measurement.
{"material": "amorphous SiO₂/largely crystalline HfO₂ with an oxide layer of 75% La and 25% Rb", "family": "dipole layers between amorphous silica and largely crystalline hafnia", "design": {"dopant": "Rb", "codopant": "La", "share": 75}, "added_cations_1e14_per_cm2": {"La": 5.44, "Rb": 1.81}, "method": "Learned potentials made this structure. NEP89 quenched the two films, and PET-MAD relaxed them, and then, with every mass set to 25 u, melted the middle of the stack at 5000 K, held it at 3200 K for 4.5 ps, cooled it to 1400 K in 9 ps and then to 100 K, and relaxed it. r²SCAN at 500 eV (PAW, Γ point, dipole correction) then relaxed it for up to 12 steps, towards 0.12 eV/Å. Atoms tagged 0 stayed where the potentials put them, and those tagged 2 moved as one body. The undoped stacks' and crystalline oxides' values were calculated beforehand in the DFT code, with the same PAW files. A threshold shift is the vacuum step of a blank, which is the same stack with a layer of HfO₂, less this stack's.", "check_against_measurements": "This method missed its check: for six elements, differences between mean shifts were 0.32 V off, where 0.25 was allowed and predicting no change gives 0.44. That supports a large change's direction, and not its size. The other quantities are unchecked. No measured shift was compared for Rb.", "limits": "There is no silicon channel, gate metal or fixed charge, and the layer was put at the interface by hand. The potentials have no explicit long-range electrostatics. PET-MAD's energies favour large dipoles more than r²SCAN's do, so it probably exaggerates differences between layers. The slab's free faces can set its gap. The melt's height is fixed by an assumed volume for each oxide, which the added thickness mostly repeats.", "note": "This is one small glass. Its step scatters from glass to glass by 0.6 to 1.2 V, depending on the layer, so only the mean of many is a prediction. A state's shares are as the DFT code divides it among the atoms, and another division would give other shares.", "zero_of_the_shifts": "The blank only adds HfO₂ to HfO₂, which should shift nothing, yet its vacuum step lies 0.26 ± 0.05 V from that of the stack with no layer, for an unknown cause. So the zero of these shifts is unsure by about that much, and those from the blank were mostly more negative than the measured ones.", "threshold_shift_of_all_cells_V": {"mean": -1.153, "standard_error": 0.085, "cells": 126, "mean_from_the_stack_with_no_layer": -0.885}, "r2SCAN": {"vacuum_step_hafnia_less_silica_eV": 0.011, "slab_gap_eV": 3.951, "highest_filled_state_shares": {"Si": 0.02, "O": 0.93, "Hf": 0.02, "La": 0.03, "Rb": 0.0}, "lowest_empty_state_shares": {"Si": 0.36, "O": 0.61, "Hf": 0.0, "La": 0.02, "Rb": 0.02}, "threshold_shift_V": -0.632, "largest_force_left_eV_per_angstrom": 0.238, "dopants": {"La": {"effective_coordination_number": 5.11, "oxygen_bond_angstrom": 2.398, "share_of_its_oxygens_on_Si": 0.64, "share_of_its_oxygens_on_Hf": 0.5}, "Rb": {"effective_coordination_number": 6.58, "oxygen_bond_angstrom": 2.99, "share_of_its_oxygens_on_Si": 0.93, "share_of_its_oxygens_on_Hf": 0.07}}, "Si_O_Si_bridges": 39, "oxygens_on_one_Si": 18, "O_O_bonds": 0}, "structure_from_the_learned_potentials": {"cell_angstrom": [10.5, 10.5, 30.0], "elements": "Si O O Si Si O O O O Si O O O Si O Si O Si O O O O Si O Si Si Si Si O O Si O O O Si Si Si Si O O O O Si O O O Si O O O O O O O O Si O O O O O O O O O Si O Si O Si O Si O O O Hf O O Hf O Hf Hf Hf O O Hf Hf O Hf O O O Hf O Hf O O O O O Hf Hf O O Hf O Hf O O O O O O Hf Hf O O Hf O O O O O Hf O Hf O O O Hf O Hf O O O Hf Hf O O Hf O O O O La O O O La O La O O Rb O O Rb La La O La O", "tags": "011110101110101011011100011100110011010010000101001111111101111000100001212211212121211222211211112122212211112111122122121122222212211212112121111111111111111111", "positions_angstrom": [[6.169, 8.598, 8.72], [9.999, 9.056, 12.852], [10.249, 3.141, 9.994], [0.412, 8.837, 11.577], [8.043, 1.003, 11.647], [3.147, 6.063, 6.961], [3.328, 6.647, 11.432], [7.966, 6.501, 6.217], [5.735, 8.362, 10.33], [0.066, 2.09, 13.348], [9.311, 1.318, 12.614], [3.481, 0.656, 8.38], [8.16, 7.686, 14.92], [1.668, 5.991, 7.651], [7.414, 9.984, 11.732], [1.436, 3.488, 6.352], [5.673, 8.353, 15.444], [7.508, 1.919, 17.61], [7.749, 8.847, 8.911], [3.842, 4.908, 13.898], [4.98, 1.022, 10.394], [1.773, 9.69, 11.504], [9.06, 3.06, 6.697], [9.16, 4.525, 7.342], [2.323, 1.757, 8.568], [1.202, 3.279, 10.743], [6.649, 7.48, 14.49], [1.954, 6.357, 10.724], [2.502, 4.258, 5.339], [5.231, 5.897, 5.561], [8.905, 7.957, 9.591], [6.894, 2.018, 12.231], [0.892, 1.212, 9.09], [1.892, 6.64, 9.131], [6.945, 8.439, 11.493], [3.48, 5.905, 16.972], [6.396, 6.218, 6.705], [4.08, 8.715, 15.517], [6.425, 4.864, 7.642], [9.197, 1.808, 7.731], [10.207, 3.469, 14.157], [5.918, 7.503, 7.56], [6.14, 3.351, 7.065], [2.119, 2.193, 7.016], [5.834, 2.175, 8.134], [2.519, 2.854, 9.795], [3.899, 4.96, 5.988], [3.491, 8.758, 14.011], [10.445, 3.09, 5.757], [4.702, 3.563, 6.316], [0.62, 8.49, 18.961], [1.156, 2.425, 12.14], [1.464, 4.824, 11.096], [1.683, 2.431, 16.682], [6.352, 7.928, 12.901], [6.142, 1.777, 13.746], [5.912, 3.305, 14.405], [8.659, 1.107, 10.133], [7.493, 2.953, 6.182], [6.29, 5.886, 14.516], [8.125, 7.431, 10.96], [10.13, 8.868, 10.086], [8.824, 1.729, 16.699], [9.209, 6.753, 8.549], [0.376, 6.528, 6.73], [5.028, 0.92, 8.799], [0.812, 7.19, 11.575], [9.854, 1.72, 9.213], [5.696, 10.062, 8.299], [9.309, 6.097, 7.1], [1.32, 4.409, 7.712], [5.172, 4.72, 14.735], [7.456, 10.032, 22.844], [2.09, 5.146, 17.083], [2.202, 2.296, 24.609], [5.706, 3.668, 23.134], [0.47, 3.3, 19.104], [3.897, 6.048, 18.551], [3.958, 6.251, 24.237], [2.199, 8.629, 21.015], [2.206, 3.666, 23.136], [5.676, 9.821, 19.383], [9.205, 8.918, 23.136], [7.842, 3.04, 18.845], [5.709, 5.106, 24.66], [7.478, 1.939, 20.618], [0.46, 7.216, 20.554], [7.454, 7.506, 22.652], [0.458, 6.253, 24.237], [0.453, 7.505, 22.652], [9.206, 7.547, 24.61], [7.375, 8.658, 19.101], [2.239, 9.88, 19.408], [5.708, 10.356, 24.659], [2.087, 4.589, 19.18], [3.752, 9.956, 16.438], [9.23, 6.053, 20.84], [9.136, 0.802, 20.56], [2.203, 7.546, 24.612], [5.667, 8.647, 21.032], [2.205, 8.917, 23.138], [7.458, 6.252, 24.236], [3.951, 7.505, 22.653], [7.344, 0.607, 18.606], [0.456, 1.003, 24.234], [0.456, 10.03, 22.846], [0.444, 1.897, 20.536], [5.714, 6.152, 20.521], [3.939, 0.65, 18.906], [0.384, 5.874, 18.97], [0.452, 2.254, 22.65], [9.154, 3.35, 21.003], [4.705, 4.91, 16.358], [10.399, 2.921, 16.145], [7.513, 7.183, 20.489], [9.206, 10.356, 24.66], [3.949, 2.254, 22.651], [9.3, 4.616, 19.282], [0.458, 4.782, 22.847], [2.207, 10.355, 24.66], [3.709, 3.302, 18.856], [5.703, 2.298, 24.605], [2.234, 3.371, 20.981], [4.007, 7.209, 20.521], [2.209, 5.104, 24.661], [3.956, 1.004, 24.235], [9.203, 2.298, 24.606], [3.956, 4.781, 22.846], [5.704, 7.547, 24.608], [9.206, 3.668, 23.134], [9.562, 4.48, 17.091], [7.457, 1.004, 24.233], [3.955, 10.03, 22.846], [5.748, 0.801, 20.726], [2.243, 0.833, 20.818], [5.705, 8.918, 23.136], [3.943, 2.075, 20.498], [7.451, 2.257, 22.649], [5.733, 3.31, 20.869], [9.336, 9.748, 19.011], [9.207, 5.106, 24.66], [9.291, 8.598, 20.855], [7.457, 4.783, 22.844], [9.358, 9.264, 17.084], [9.039, 10.04, 14.83], [2.29, 6.068, 20.612], [0.382, 1.138, 14.61], [7.755, 5.891, 18.805], [2.34, 6.69, 13.72], [0.509, 6.772, 14.913], [3.907, 10.118, 11.991], [6.069, 2.422, 17.145], [3.982, 8.647, 19.092], [9.128, 5.73, 13.002], [4.651, 1.181, 13.549], [7.116, 0.83, 14.582], [4.787, 3.941, 11.288], [5.825, 4.552, 18.707], [9.975, 6.891, 16.741], [0.552, 0.501, 18.97], [3.753, 1.758, 16.622], [3.409, 7.275, 16.109]]}, "structure_after_r2SCAN": {"cell_angstrom": [10.5, 10.5, 30.0], "elements": "Si O O Si Si O O O O Si O O O Si O Si O Si O O O O Si O Si Si Si Si O O Si O O O Si Si Si Si O O O O Si O O O Si O O O O O O O O Si O O O O O O O O O Si O Si O Si O Si O O O Hf O O Hf O Hf Hf Hf O O Hf Hf O Hf O O O Hf O Hf O O O O O Hf Hf O O Hf O Hf O O O O O O Hf Hf O O Hf O O O O O Hf O Hf O O O Hf O Hf O O O Hf Hf O O Hf O O O O La O O O La O La O O Rb O O Rb La La O La O", "tags": "011110101110101011011100011100110011010010000101001111111101111000100001212211212121211222211211112122212211112111122122121122222212211212112121111111111111111111", "positions_angstrom": [[6.169, 8.598, 8.72], [10.196, 9.03, 12.694], [10.239, 3.141, 9.972], [0.63, 8.785, 11.453], [8.222, 0.869, 11.613], [3.147, 6.063, 6.961], [3.529, 6.252, 11.277], [7.966, 6.501, 6.217], [5.752, 8.339, 10.321], [0.371, 1.918, 13.148], [9.53, 1.271, 12.474], [3.481, 0.656, 8.38], [8.367, 7.663, 14.755], [1.668, 5.991, 7.651], [7.583, 9.878, 11.656], [1.436, 3.488, 6.352], [5.855, 8.166, 15.471], [8.236, 1.556, 17.34], [7.749, 8.847, 8.911], [4.28, 4.593, 13.79], [4.969, 1.007, 10.402], [1.971, 9.668, 11.33], [9.06, 3.06, 6.697], [9.16, 4.525, 7.342], [2.323, 1.757, 8.568], [1.244, 3.269, 10.631], [6.85, 7.448, 14.381], [2.08, 6.241, 10.678], [2.502, 4.258, 5.339], [5.231, 5.897, 5.561], [8.924, 7.953, 9.586], [7.046, 1.854, 12.144], [0.892, 1.212, 9.09], [1.892, 6.64, 9.131], [6.983, 8.395, 11.456], [4.091, 5.453, 16.791], [6.396, 6.218, 6.705], [4.223, 8.361, 15.578], [6.425, 4.864, 7.642], [9.197, 1.808, 7.731], [10.666, 3.271, 14.029], [5.918, 7.503, 7.56], [6.14, 3.351, 7.065], [2.119, 2.193, 7.016], [5.834, 2.175, 8.134], [2.559, 2.945, 9.664], [3.899, 4.96, 5.988], [3.636, 8.575, 14.083], [10.445, 3.09, 5.757], [4.702, 3.563, 6.316], [1.432, 7.98, 18.621], [1.394, 2.283, 11.908], [1.372, 4.804, 11.062], [2.42, 1.898, 16.293], [6.356, 8.006, 12.882], [6.539, 1.649, 13.734], [6.555, 3.227, 14.247], [8.705, 1.011, 10.067], [7.493, 2.953, 6.182], [6.626, 5.838, 14.173], [8.148, 7.368, 10.932], [10.235, 8.763, 10.026], [9.544, 1.368, 16.415], [9.209, 6.753, 8.549], [0.376, 6.528, 6.73], [5.028, 0.92, 8.799], [1.124, 7.198, 11.586], [9.854, 1.72, 9.213], [5.696, 10.062, 8.299], [9.309, 6.097, 7.1], [1.32, 4.409, 7.712], [5.688, 4.559, 14.516], [8.347, 9.478, 22.538], [2.857, 4.477, 16.85], [3.094, 1.742, 24.303], [6.598, 3.114, 22.828], [1.307, 2.79, 18.808], [4.548, 5.589, 18.35], [4.849, 5.698, 23.931], [3.09, 8.118, 20.626], [3.097, 3.112, 22.83], [6.578, 9.344, 19.122], [10.097, 8.364, 22.83], [8.643, 2.624, 18.577], [6.6, 4.552, 24.354], [8.325, 1.458, 20.315], [1.345, 6.727, 20.264], [8.346, 6.952, 22.346], [1.349, 5.699, 23.931], [1.344, 6.951, 22.346], [10.097, 6.994, 24.304], [8.294, 8.216, 18.832], [3.145, 9.363, 18.898], [6.599, 9.802, 24.353], [2.918, 4.081, 18.995], [3.727, 9.413, 16.676], [10.08, 5.561, 20.571], [9.991, 0.311, 20.207], [3.094, 6.992, 24.306], [6.567, 8.113, 20.745], [3.096, 8.363, 22.832], [8.349, 5.699, 23.93], [4.842, 6.951, 22.347], [8.061, 0.221, 18.283], [1.348, 0.45, 23.928], [1.347, 9.477, 22.54], [1.343, 1.361, 20.212], [6.557, 5.667, 20.191], [4.947, 0.175, 18.584], [1.251, 5.378, 18.72], [1.344, 1.701, 22.344], [10.026, 2.827, 20.714], [5.434, 4.724, 16.154], [11.143, 2.55, 15.912], [8.367, 6.706, 20.198], [10.097, 9.802, 24.354], [4.841, 1.701, 22.345], [10.148, 4.132, 19.041], [1.349, 4.228, 22.541], [3.098, 9.801, 24.354], [4.543, 2.81, 18.58], [6.595, 1.744, 24.299], [3.088, 2.815, 20.693], [4.834, 6.733, 20.233], [3.1, 4.551, 24.355], [4.848, 0.45, 23.929], [10.095, 1.744, 24.3], [4.848, 4.227, 22.54], [6.595, 6.993, 24.302], [10.098, 3.115, 22.828], [10.331, 4.07, 16.892], [8.348, 0.45, 23.927], [4.847, 9.477, 22.54], [6.639, 0.272, 20.52], [3.161, 0.301, 20.375], [6.597, 8.365, 22.83], [4.845, 1.536, 20.193], [8.343, 1.703, 22.343], [6.61, 2.803, 20.55], [10.251, 9.275, 18.762], [10.099, 4.552, 24.354], [10.186, 8.103, 20.593], [8.348, 4.23, 22.538], [10.11, 8.872, 16.823], [9.495, 9.817, 14.744], [3.13, 5.538, 20.443], [0.869, 0.89, 14.264], [8.63, 5.469, 18.503], [2.723, 6.351, 13.605], [0.848, 6.348, 14.696], [3.971, 10.241, 12.167], [6.833, 2.141, 16.863], [4.934, 8.144, 18.774], [9.382, 5.555, 12.894], [4.986, 1.14, 13.81], [7.524, 0.628, 14.446], [5.114, 3.861, 11.071], [6.631, 4.135, 18.406], [10.479, 6.515, 16.627], [1.427, 0.013, 18.627], [4.47, 1.334, 16.429], [3.722, 6.822, 15.998]]}, "run_times": ["melt and quench of 2 cells with the learned potential PET-MAD, 64 runs (162 atoms): 1,971 to 5,144 s each on 4 vCPUs (AMD EPYC, Intel Xeon).", "r²SCAN relaxation, 126 runs (162 atoms): 99 to 1,410 s each on 16 vCPUs (AMD EPYC, Intel Xeon).", "HSE06 single point, 4 runs (162 atoms): 381 to 1,614 s each on 16 vCPUs (AMD EPYC, Intel Xeon)."]}